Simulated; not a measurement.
{"formula": "Mg16AuAl12", "space_group": "Cm", "property": "relaxed structure and formation energy", "method": {"name": "r²SCAN", "program": "dft", "known_error": "On alloys and other crystals with few anions or none in our tests, it missed measured formation enthalpies by 0.05 eV per atom and volumes by 1.5% on average. Its competing phases and elements may have used any of our builds. Put on one zero, their energies agreed within 0.13 meV per atom in nine of ten, but about one magnetic run in fifty ended in another state."}, "notes": ["A learned potential took the relaxation's first steps, and DFT finished it. No distortion of lower symmetry was looked for, except any that an order of spins or orbitals brings, so the crystal may be unstable against one.", "The values with spin–orbit coupling rest on a further run, with no atom moved. All the others leave it out.", "The hull is built from a list of measured and predicted phases of these elements, in the same method. Most of those were relaxed by a learned potential and then loosely by DFT, which in a few left the potential's cell as it was.", "In our tests the cohesive energies of 22 transition metals missed by 0.4 eV per atom on average, and a compound carries its elements' errors in proportion.", "The states at the Fermi level are averaged over about 0.1 eV.", "A label such as Mg1 counts that element's sites, in the structure's order.", "The formation energy is relative to hcp Mg, fcc Au and fcc Al."], "caution": "Some of these results are doubtful; see the notes after them.", "structure": {"cell": {"a": 10.411, "b": 14.578, "c": 9.006, "beta": 124.38}, "sites": [["Mg", "2a", 0, 0, 0], ["Mg", "2a", 0.0085, 0, 0.3516], ["Mg", "2a", 0.3132, 0, 0.0522], ["Mg", "2a", 0.3745, 0, 0.68], ["Mg", "4b", 0.0191, 0.3103, 0.6599], ["Mg", "4b", 0.0463, 0.3692, 0.3574], ["Mg", "4b", 0.2022, 0.2014, 0.0265], ["Mg", "4b", 0.33, 0.3237, 0.3536], ["Mg", "4b", 0.3489, 0.3402, 0.7465], ["Mg", "4b", 0.4467, 0.1547, 0.9472], ["Au", "2a", 0.673, 0, 0.6941], ["Al", "2a", 0.6412, 0, 0.1739], ["Al", "2a", 0.8217, 0, 0.5343], ["Al", "4b", 0.0981, 0.0936, 0.7105], ["Al", "4b", 0.1857, 0.1859, 0.5277], ["Al", "4b", 0.2305, 0.4066, 0.9849], ["Al", "4b", 0.2674, 0.0918, 0.3321], ["Al", "4b", 0.4979, 0.3128, 0.1603]], "relaxed_in": "r²SCAN", "before_relaxation": {"source": "a calculated one from the Materials Project", "space_group": "P1", "cell": {"a": 8.909, "b": 9.02, "c": 9.07, "alpha": 108.94, "beta": 108.74, "gamma": 108.68}, "sites": [["Mg", "1a", 0, 0, 0], ["Mg", "1a", 0.0001, 0.597, 0.9749], ["Mg", "1a", 0.2909, 0.6706, 0.3415], ["Mg", "1a", 0.3107, 0.9912, 0.2549], ["Mg", "1a", 0.3248, 0.5831, 0.6454], ["Mg", "1a", 0.346, 0.9929, 0.6471], ["Mg", "1a", 0.4009, 0.7093, 0.0558], ["Mg", "1a", 0.585, 0.3253, 0.6461], ["Mg", "1a", 0.5981, 0.0004, 0.9765], ["Mg", "1a", 0.6268, 0.6258, 0.3234], ["Mg", "1a", 0.6712, 0.2912, 0.3414], ["Mg", "1a", 0.6876, 0.6867, 0.9495], ["Mg", "1a", 0.7101, 0.4008, 0.0564], ["Mg", "1a", 0.9905, 0.99, 0.6486], ["Mg", "1a", 0.9912, 0.31, 0.2558], ["Mg", "1a", 0.9941, 0.3459, 0.6486], ["Au", "1a", 0.3306, 0.3298, 0.3108], ["Al", "1a", 0.0016, 0.6294, 0.4758], ["Al", "1a", 0.1774, 0.1763, 0.4711], ["Al", "1a", 0.1766, 0.3646, 0.0168], ["Al", "1a", 0.1903, 0.8171, 0.8407], ["Al", "1a", 0.3599, 0.3613, 0.8275], ["Al", "1a", 0.3642, 0.1753, 0.0176], ["Al", "1a", 0.63, 0.0006, 0.4753], ["Al", "1a", 0.6422, 0.8254, 0.6701], ["Al", "1a", 0.8082, 0.993, 0.2898], ["Al", "1a", 0.8139, 0.1873, 0.8388], ["Al", "1a", 0.8244, 0.6401, 0.6691], ["Al", "1a", 0.995, 0.8088, 0.2916]]}}, "values": {"formation_energy_eV_per_atom": -0.06, "energy_above_hull_meV_per_atom": 14, "cohesive_energy_eV_per_atom": 2.61, "band_gap_eV": 0.0, "states_at_fermi_level_per_eV_per_atom": 0.35, "unenhanced_sommerfeld_coefficient_mJ_per_K2_per_mol_of_atoms": 0.82, "density_g_per_cm3": 2.68, "volume_Å3_per_atom": 19.45, "magnetic_order": "none", "formation_energy_with_spin_orbit_eV_per_atom": -0.062, "band_gap_with_spin_orbit_eV": 0.0, "states_at_fermi_level_with_spin_orbit_per_eV_per_atom": 0.35, "dimensions_of_bonding": 3, "is_polar": true, "nearest_neighbours_Å": {"Au–Al": 2.64, "Al–Al": 2.65, "Mg–Au": 2.83, "Mg–Al": 2.84, "Mg–Mg": 3.01}, "neighbours": {"Mg1": "1 Au at 2.93 Å, 6 Mg (4 at 3.01 to 3.12 and 2 at 3.54 Å) and 9 Al (6 at 3.01 to 3.09 and 3 at 3.50 to 3.57 Å)", "Mg2": "12 Al at 3.10 to 3.22 Å and 4 Mg (1 at 3.12, 2 at 3.18 and 1 at 3.25 Å)", "Mg3": "5 Al (2 at 2.93, 1 at 2.94 and 2 at 3.12 Å) and 7 Mg at 3.02 to 3.12 Å", "Mg4": "8 Al at 2.98 to 3.41 Å, 1 Au at 3.04 Å and 5 Mg (2 at 3.07, 2 at 3.20 and 1 at 3.25 Å)", "Mg5": "5 Al at 2.85 to 3.23 Å, 7 Mg at 3.02 to 3.20 Å and 1 Au at 3.12 Å", "Mg6 and Mg9": "5 Al at 2.84 to 3.17 Å, 7 Mg at 3.01 to 3.59 Å and 1 Au at 2.83 to 3.17 Å", "Mg7": "5 Al at 2.87 to 3.06 Å and 8 Mg at 3.03 to 3.54 Å", "Mg8": "7 Mg at 3.03 to 3.60 Å and 9 Al at 3.07 to 3.48 Å", "Mg10": "5 Al at 2.85 to 3.20 Å and 8 Mg at 3.06 to 3.60 Å", "Au": "3 Al (1 at 2.64 and 2 at 2.70 Å) and 8 Mg at 2.83 to 3.17 Å", "Al1, Al3 and Al6": "3 Al at 2.65 to 2.74 Å and 8 Mg at 2.84 to 3.43 Å", "Al2 and Al5": "1 Au at 2.64 to 2.70 Å, 3 Al at 2.67 to 2.74 Å and 8 Mg at 2.85 to 3.50 Å [distorted icosahedron]", "Al4 and Al7": "3 Al at 2.65 to 2.73 Å and 9 Mg at 2.84 to 3.48 Å [distorted icosahedron]"}, "lowest_mixture_of_other_formulas": [{"formula": "Mg3Al2", "space_group": "P4_132", "share_of_atoms": 0.603, "formation_energy_eV_per_atom": -0.018, "structure_is_from": "OQMD"}, {"formula": "MgAl2", "space_group": "P6_3/mmc", "share_of_atoms": 0.259, "formation_energy_eV_per_atom": -0.012, "structure_is_from": "the Materials Project"}, {"formula": "Mg3Au", "space_group": "P6_3cm", "share_of_atoms": 0.138, "formation_energy_eV_per_atom": -0.434, "structure_is_from": "the Materials Project"}], "energy_above_that_mixture_meV_per_atom": 14}, "notes_on_the_results": {"notes": ["The crystal's relaxation began in space group P1 with 29 atoms in the primitive cell, and ended within 0.03 Å of the higher symmetry of space group Cm.", "Learned potentials relaxed some other structures of this formula and put them higher, and DFT didn't calculate them, so one may still be lower.", "No moments survive from a start with parallel spins."]}, "run_times": {"relaxation_and_ground_state": ["The learned potential PET-MAD, first guess at the structure, which DFT may not use (29 atoms): 16 s on 4 vCPUs (AMD EPYC).", "r²SCAN single point, 3 runs (29 atoms): from 20 s (4×4×4 k-mesh, light settings) to 40 s (4×4×4 k-mesh, spin-polarised, light settings) on 16 vCPUs (AMD EPYC), summing to 86 s.", "r²SCAN relaxation, 2 runs (29 atoms): 69 s (96 k-points, 5 steps) and 97 s (180 k-points, 4 steps) on 16 vCPUs (AMD EPYC).", "r²SCAN single point with band energies (29 atoms, 96 k-points, bands at 262 k-points): 75 s on 16 vCPUs (AMD EPYC).", "r²SCAN single point with density of states (29 atoms, 48 k-points, 384-point k-mesh for the density of states): 40 s on 16 vCPUs (AMD EPYC).", "r²SCAN+SOC single point with density of states (29 atoms, 48 k-points, 384-point k-mesh for the density of states): 4.7 min on 16 vCPUs (AMD EPYC).", "Together these used 2.9 vCPU-hours."]}}